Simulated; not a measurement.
{"property": "core-level binding energies and their shifts (XPS)", "surface": "amorphous SiO₂ with 4.1 OH per nm²", "species": "What this step leaves on the surface.", "step": "Later ligand exchange, on amorphous SiO₂ with 4.1 OH per nm²: first POCl₃ binds at O–H and loses Cl as HCl; and in this step the grafted group loses Cl as HCl to another O–H", "equation": "O–H* + O–POCl₂* → (O)₂POCl* + HCl", "notation": "A star marks what is bound to the surface. The atoms before a grafted atom count the surface's hydrogens that its ligands have taken, and it may be bonded to more.", "molecules": ["POCl₃, phosphoryl chloride", "HCl, hydrogen chloride"], "structure_from": "r²SCAN+rVV10 in our DFT code relaxed it, after a search with a learned potential. In that functional the step's energy is +0.21 eV, where a negative one is downhill. That doesn't show that the step occurs, and the product may have lower forms.", "series": ["Core levels after a step on amorphous SiO₂ with 4.1 OH per nm²: first MOCl₃ binds at O–H and loses Cl as HCl; and in this step the grafted group loses Cl as HCl to another O–H, changing the central atom M", "Core levels after a step on amorphous SiO₂ with 4.1 OH per nm²: first POL₃ binds at O–H and loses L as HL; and in this step the grafted group loses L as HL to another O–H, changing the ligand L", "Core levels after a step on amorphous SiO₂ with 4.1 OH per nm²: first a precursor of P binds at O–H and loses Cl as HCl; and in this step the grafted group loses Cl as HCl to another O–H, changing the rest of the precursor"], "slab": "The slab was cut from a glass that the learned potential PET-MAD-S 1.6 quenched from the melt, and that r²SCAN+rVV10 relaxed to zero stress. Its lower part is held, and the cut bonds there are capped with H or OH. That potential chose which silanols to condense, and annealed the top, and r²SCAN+rVV10 then chose among several forms. Here its cell has 61 O, 29 Si, 10 H, P and Cl in all, on 1.45 nm², which makes 0.69 of the added species per nm². This is one patch of 1.5 nm² of one glass, whose sites differ from each other and from other patches'. It has strained small rings, and hollows about 5 Å deep. The clean face is metastable, as a rearranged form of a slab of 101 atoms lies about 1.6 eV lower in r²SCAN+rVV10.", "definition": "A binding energy is the energy that takes one electron out of that atom's core shell, with the other electrons relaxed and the nuclei held, as in the main line of an X-ray photoelectron spectrum (XPS). It counts from the clean face's vacuum level, with the substrate's own lines held where they are on the clean face, as spectra are aligned in practice. A measured spectrum counts from the sample's Fermi level, and so lies several eV lower, so it's the distances between the lines here, the substrate's included, that compare with one. A shift is this line less the other, so that a positive one is a higher binding energy. Its initial-state part is the change in the depth of the shell's Kohn–Sham level without a hole, and its final-state part is the rest, which is negative where the hole is better screened. Satellites, multiplets and vibrations are left out.", "method": "Plane-wave PAW DFT in VASP 6.6.1, in r²SCAN, HSE06 and PBEsol, all on that one structure, with a cutoff of 450 eV, real-space projectors, Gaussian smearing of 0.05 eV, the Γ point, and the Coulomb kernel cut off across the vacuum. The PAW files are O, Si_GW, H, P_GW and Cl_GW. Each energy is the difference of two self-consistent total energies, with and without the hole (ΔSCF). The hole is spherical and has no spin, and the rest of the core is frozen. The runs have no spin. The electron leaves the slab. Our own classical correction turns the thin slab, with a hole in every cell, into a thick solid with one hole. It treats the hole as a charge in a layered dielectric (after Komsa and Pasquarello, Phys. Rev. Lett. 110, 095505, 2013), whose permittivity is the slab's own answer to a field in r²SCAN. With a hole the bands' fillings are held, with few or no empty bands, so VASP's warnings of too few bands and of their order are expected. The energy is minimised until a step gains under 3 meV, or for at most 16 steps (twice, if those still gain over 30), in PBEsol from the ground state's orbitals, and then in each other functional from the last one's. That aims at the state which grows out of the ground state, though where the hole pulls an empty level down, electrons can drift into it. Charges are Bader's, from critic2, and count the hole's own. They're only a rough guide to a shift, since a hole makes its atom's basin swell, and the border between two atoms of one element moves easily. So a species' gain of Bader electrons overstates what the hole draws from the slab, most of all where its atom is bonded to the surface. A bond here is a distance within about 0.4 Å of the sum of two covalent radii.", "scale": "The calculation gives only differences, so each functional is made to match one measured line of each element, which no shift depends on: P 2p3/2 at 137.04 eV in PH3 gas (our estimate from the 136.87 eV of Perry et al., 1974, on a later calibration); Cl 2p3/2 at 207.39 eV in HCl gas (as given by Beach, 1985); O 1s at 539.9 eV in H2O gas (as given by Ozaki et al., 2016); Si 2p3/2 at 107.1 eV in SiH4 gas (our estimate from the 107.3 eV that Ozaki et al., 2016 give for Si 2p, which we take for the doublet's centre).", "known_errors": "Our lab check was on OH, water and small molecules on oxides, half of them on TiO₂. r²SCAN missed 14 measured shifts between two lines of one element in one sample by 0.30 eV on average, or 11% of their mean size (HSE06 by 0.31 eV and PBEsol by 0.29 eV), and by 1.1 at most, and had the right sign in 14 of the 14 of 0.2 eV or more. It missed 4 distances between lines of unlike elements by 0.34 eV on average, or 0.16% (HSE06 by 0.26 eV and PBEsol by 0.53 eV), and by 0.5 at most. That met our own marks. It had no case like this one, with such a species on this sort of substrate, so these values' errors may be larger. On the molecules by which we chose the PAW files, r²SCAN's shifts differed on average from those of all-electron PySCF, whose whole core relaxes, by 0.25 eV for P (7%; 6 molecules; 0.10 eV in the final-state part alone), 0.09 eV for Cl (3%; 7 molecules; 0.03 eV in the final-state part alone), 0.03 eV for O (2%; 8 molecules; 0.05 eV in the final-state part alone) and 0.18 eV for Si (7%; 6 molecules; 0.11 eV in the final-state part alone). In tests on a few insulators and semiconductors, a line moved by 0.03 eV on average and 0.16 at most with the holes twice as far apart, at the same coverage (21 holes, in PBEsol); by 0.03 eV on average and 0.10 at most with a thicker slab (9 holes, in PBEsol); by 0.01 eV on average and 0.08 at most with a finer k-mesh (15 holes, in PBEsol); by 0.03 eV on average and 0.13 at most with a cutoff of 600 eV and exact projectors (9 holes, in r²SCAN). Between our thin slabs of one compound, the distance of the substrate's own lines from each other varies by up to about 0.4 eV (0.7 in SrTiO₃). No shift of a surface species from a free molecule was checked against measurements, and such a one also has the error of the face's vacuum level. The lines are for this coverage, and include the field of the species in the other cells. In three PBEsol tests outside metals, a quarter of the coverage moved a line by 0.14 to 0.37 eV, or 14 to 27% of the species' change to the vacuum level. A line also depends on its structure: bonds 0.02 Å shorter moved one molecule's Hf 4f by 0.22 eV.", "substrate": {"about": "Its own lines are of a hole on one atom near the clean slab's middle, which is only 5 Å under its outermost atoms, moved by their initial-state shifts to the mean of that element's atoms there.", "binding_energy_eV": {"Si 2p3/2": {"r²SCAN": 108.86, "HSE06": 108.91, "PBEsol": 108.59}, "O 1s": {"r²SCAN": 538.2, "HSE06": 538.17, "PBEsol": 538.16}}, "standard_deviation_of_those_atoms'_levels_in_r²SCAN_eV": {"Si": 0.18, "O": 0.16}, "electronic_permittivity_in_the_slab's_middle_in_r²SCAN": 2.3, "change_of_the_vacuum_level_from_the_clean_face's_in_r²SCAN_eV": 0.19}, "lines": [{"line": "P 2p3/2", "atom": "P1", "which_is": "P in ClOP, bonded to O and Cl, and to 2 O of the surface", "atoms_like_it_with_itself": 1, "bond_lengths_ang": {"O": [1.47], "Cl": [2.0], "surface O": [1.56, 1.56]}, "height_over_the_clean_face's_outermost_heavy_atom_ang": 0.3, "binding_energy_eV": {"r²SCAN": 140.74, "HSE06": 140.87, "PBEsol": 140.37}, "shifts": [{"from": "free POCl3's P bonded to O and 3 Cl", "eV": {"r²SCAN": -0.27, "HSE06": -0.28, "PBEsol": -0.35}, "initial-state_part_in_r²SCAN_eV": 0.16, "final-state_part_in_r²SCAN_eV": -0.43}], "in_r²SCAN": {"bader_charge_without_and_with_the_hole_e": [3.57, 3.06], "species'_gain_of_bader_electrons_with_the_hole": 0.58, "correction_for_the_hole's_images_already_included_eV": 2.4}}, {"line": "Cl 2p3/2", "atom": "Cl2", "which_is": "Cl in ClOP, bonded to P", "atoms_like_it_with_itself": 1, "bond_lengths_ang": {"P": [2.0]}, "height_over_the_clean_face's_outermost_heavy_atom_ang": 1.9, "binding_energy_eV": {"r²SCAN": 206.63, "HSE06": 206.67, "PBEsol": 206.54}, "shifts": [{"from": "free POCl3's Cl bonded to P", "eV": {"r²SCAN": -0.59, "HSE06": -0.58, "PBEsol": -0.63}, "initial-state_part_in_r²SCAN_eV": -0.13, "final-state_part_in_r²SCAN_eV": -0.46}], "in_r²SCAN": {"bader_charge_without_and_with_the_hole_e": [-0.6, 0.11], "species'_gain_of_bader_electrons_with_the_hole": 0.2, "correction_for_the_hole's_images_already_included_eV": 2.5}}, {"line": "O 1s", "atom": "O3", "which_is": "O in ClOP, bonded to P", "atoms_like_it_with_itself": 1, "bond_lengths_ang": {"P": [1.47]}, "hydrogen_bonds": ["accepted from O, 2.05 Å from the H", "accepted from O, 1.85 Å from the H"], "height_over_the_clean_face's_outermost_heavy_atom_ang": 0.5, "binding_energy_eV": {"r²SCAN": 537.71, "HSE06": 537.69, "PBEsol": 537.77}, "shifts": [{"from": "the substrate's own line", "eV": {"r²SCAN": -0.49, "HSE06": -0.48, "PBEsol": -0.39}, "initial-state_part_in_r²SCAN_eV": -0.49, "final-state_part_in_r²SCAN_eV": 0.0}, {"from": "free POCl3's O bonded to P", "eV": {"r²SCAN": -0.21, "HSE06": -0.19, "PBEsol": -0.24}, "initial-state_part_in_r²SCAN_eV": 0.24, "final-state_part_in_r²SCAN_eV": -0.45}], "in_r²SCAN": {"bader_charge_without_and_with_the_hole_e": [-1.46, -0.81], "species'_gain_of_bader_electrons_with_the_hole": 0.21, "correction_for_the_hole's_images_already_included_eV": 2.41}}, {"line": "O 1s", "atom": "O4", "which_is": "surface O bonded to Si, and to P of the species", "atoms_like_it_with_itself": 2, "bond_lengths_ang": {"Si": [1.65], "species P": [1.56]}, "height_over_the_clean_face's_outermost_heavy_atom_ang": -0.6, "binding_energy_eV": {"r²SCAN": 539.33, "HSE06": 539.33, "PBEsol": 539.27}, "shifts": [{"from": "the substrate's own line", "eV": {"r²SCAN": 1.13, "HSE06": 1.16, "PBEsol": 1.11}, "initial-state_part_in_r²SCAN_eV": 1.02, "final-state_part_in_r²SCAN_eV": 0.11}], "in_r²SCAN": {"bader_charge_without_and_with_the_hole_e": [-1.57, -0.89], "range_of_the_like_atoms'_initial-state_shifts_from_this_one_eV": [0.0, 0.14], "correction_for_the_hole's_images_already_included_eV": 2.33}}], "agreement_of_the_functionals": {"shifts_whose_sign_they_agree_on": 5, "shifts_whose_sign_they_disagree_on": 0, "their_mean_span": "0.07 eV, or 13% of the shifts' mean size"}, "clean_face's_top_atoms'_binding_energies_in_r²SCAN_eV": ["O bonded to H and Si, 0.0 Å deep: 537.80", "O bonded to H and Si, 0.4 Å deep: 538.92", "O bonded to 2 Si, 2.8 Å deep: 538.15"], "structure": {"about": "In Å, with z along the outward normal. The atoms with lines are numbered, and the rest of the species and the slab's nearest atoms follow.", "cell_ang": [[12.048, 0.0, 0.0], [-0.184, 12.041, 0.0], [0.0, 0.0, 23.0]], "atoms": ["P1 0.00 0.00 0.00", "Cl2 -0.25 1.05 1.68", "O3 0.11 -1.44 0.25", "O4 -1.21 0.38 -0.91", "O 1.27 0.62 -0.68", "Si -1.53 1.76 -1.77", "H -1.67 -1.96 0.21", "H 1.20 -3.14 -0.10", "O -0.11 2.56 -1.79", "O -1.87 1.30 -3.29", "O -2.66 2.59 -1.02", "O -2.52 -2.12 -0.22", "Si 1.37 1.93 -1.68", "O 1.38 -3.93 -0.62", "O -1.08 -3.86 -1.66", "O -2.66 -1.98 -2.90", "Si 0.50 -4.08 -1.95", "Si -2.43 -2.94 -1.58", "H -2.77 3.54 -1.19"]}, "run_times": ["the ground state of a slab in VASP, in PBEsol and then r²SCAN and then HSE06, with its answer to a field (102 atoms): 846 s on 16 vCPUs (AMD EPYC).", "a core hole of a slab in VASP, in PBEsol and then r²SCAN and then HSE06, 4 runs (102 atoms): 564 to 924 s each on 16 vCPUs (AMD EPYC, Intel Xeon)."]}